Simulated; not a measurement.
{"property": "core-level binding energies and their shifts (XPS)", "molecule": "HiPr-amd", "molecule_name": "N,N'-diisopropylacetamidine", "structure_from": "One conformer of a single free molecule, which r²SCAN+rVV10 in our DFT code relaxed from the learned potential OrbMol's. Some such vapours are largely dimers, and some of these compounds may never have been made.", "definition": "A binding energy is the energy that takes one electron out of that atom's core shell, with the other electrons relaxed and the nuclei held, as in the main line of an X-ray photoelectron spectrum (XPS). It counts from the vacuum level. A shift is this line less the other, so that a positive one is a higher binding energy. Its initial-state part is the change in the depth of the shell's Kohn–Sham level without a hole, and its final-state part is the rest, which is negative where the hole is better screened. Satellites, multiplets and vibrations are left out.", "method": "Plane-wave PAW DFT in VASP 6.6.1, in r²SCAN, HSE06, RPBE and PBEsol, all on that one structure, with a cutoff of 450 eV, real-space projectors, Gaussian smearing of 0.05 eV and a cube 19 Å wide, with the Coulomb kernel cut off. The PAW files are C, N_GW and H. Each energy is the difference of two self-consistent total energies, with and without the hole (ΔSCF). The hole is spherical and has no spin, and the rest of the core is frozen. The runs have no spin. The electron leaves the molecule. With a hole the bands' fillings are held, with few or no empty bands, so VASP's warnings of too few bands and of their order are expected. The energy is minimised until a step gains under 3 meV, or for at most 40 steps (twice, if those still gain over 30), in PBEsol from the ground state's orbitals, and then in each other functional from the last one's. That aims at the state which grows out of the ground state, though where the hole pulls an empty level down, electrons can drift into it. Charges are Bader's, from critic2, and count the hole's own. They're only a rough guide to a shift, since a hole makes its atom's basin swell, and the border between two atoms of one element moves easily.", "scale": "The calculation gives only differences, so each functional is made to match one measured line of each element, which no shift depends on: C 1s at 290.84 eV in CH4 gas (as given by Wang and Chong, 2025); N 1s at 405.52 eV in NH3 gas (as given by Jana and Herbert, 2023).", "known_errors": "Our lab check was on free molecules. r²SCAN missed 90 measured shifts between two gases or two atoms of one by 0.14 eV on average, or 7% of their mean size (HSE06 by 0.16 eV, RPBE by 0.21 eV and PBEsol by 0.17 eV), and by 0.8 at most, and had the right sign in 86 of the 86 of 0.2 eV or more. That met our own marks. On the molecules by which we chose the PAW files, r²SCAN's shifts differed on average from those of all-electron PySCF, whose whole core relaxes, by 0.05 eV for C (1%; 10 molecules; 0.03 eV in the final-state part alone) and 0.04 eV for N (1%; 8 molecules; 0.02 eV in the final-state part alone). A line also depends on its structure: bonds 0.02 Å shorter moved one molecule's Hf 4f by 0.22 eV.", "lines": [{"line": "C 1s", "atom": "C1", "which_is": "C bonded to 3 H and C", "atoms_like_it_with_itself": 1, "bond_lengths_ang": {"H": [1.09, 1.09, 1.09], "C": [1.51]}, "binding_energy_eV": {"r²SCAN": 290.74, "HSE06": 290.79, "RPBE": 290.66, "PBEsol": 290.75}, "shifts": [{"from": "free CH4's C bonded to 4 H", "eV": {"r²SCAN": -0.1, "HSE06": -0.05, "RPBE": -0.18, "PBEsol": -0.09}, "initial-state_part_in_r²SCAN_eV": 0.69, "final-state_part_in_r²SCAN_eV": -0.79}], "in_r²SCAN": {"bader_charge_without_and_with_the_hole_e": [-0.04, -1.12]}}, {"line": "C 1s", "atom": "C2", "which_is": "C bonded to 2 N and C", "atoms_like_it_with_itself": 1, "bond_lengths_ang": {"N": [1.28, 1.37], "C": [1.51]}, "binding_energy_eV": {"r²SCAN": 291.88, "HSE06": 292.04, "RPBE": 291.66, "PBEsol": 291.88}, "shifts": [{"from": "free CH4's C bonded to 4 H", "eV": {"r²SCAN": 1.04, "HSE06": 1.2, "RPBE": 0.82, "PBEsol": 1.04}, "initial-state_part_in_r²SCAN_eV": 2.25, "final-state_part_in_r²SCAN_eV": -1.21}], "in_r²SCAN": {"bader_charge_without_and_with_the_hole_e": [1.25, -0.18]}}, {"line": "N 1s", "atom": "N3", "which_is": "N bonded to 2 C", "atoms_like_it_with_itself": 1, "bond_lengths_ang": {"C": [1.28, 1.45]}, "binding_energy_eV": {"r²SCAN": 402.73, "HSE06": 402.77, "RPBE": 402.65, "PBEsol": 402.89}, "shifts": [{"from": "free NH3's N bonded to 3 H", "eV": {"r²SCAN": -2.79, "HSE06": -2.75, "RPBE": -2.87, "PBEsol": -2.63}, "initial-state_part_in_r²SCAN_eV": -0.79, "final-state_part_in_r²SCAN_eV": -2.0}], "in_r²SCAN": {"bader_charge_without_and_with_the_hole_e": [-1.31, -1.18]}}, {"line": "C 1s", "atom": "C4", "which_is": "C bonded to H, N and 2 C", "atoms_like_it_with_itself": 1, "bond_lengths_ang": {"H": [1.1], "N": [1.45], "C": [1.52, 1.53]}, "binding_energy_eV": {"r²SCAN": 290.78, "HSE06": 290.83, "RPBE": 290.7, "PBEsol": 290.87}, "shifts": [{"from": "free CH4's C bonded to 4 H", "eV": {"r²SCAN": -0.06, "HSE06": -0.01, "RPBE": -0.14, "PBEsol": 0.03}, "initial-state_part_in_r²SCAN_eV": 1.05, "final-state_part_in_r²SCAN_eV": -1.11}], "in_r²SCAN": {"bader_charge_without_and_with_the_hole_e": [0.44, -0.71]}}, {"line": "C 1s", "atom": "C5", "which_is": "C bonded to 3 H and C", "atoms_like_it_with_itself": 2, "bond_lengths_ang": {"H": [1.09, 1.09, 1.09], "C": [1.52]}, "binding_energy_eV": {"r²SCAN": 289.87, "HSE06": 289.89, "RPBE": 289.84, "PBEsol": 289.91}, "shifts": [{"from": "free CH4's C bonded to 4 H", "eV": {"r²SCAN": -0.97, "HSE06": -0.95, "RPBE": -1.0, "PBEsol": -0.93}, "initial-state_part_in_r²SCAN_eV": -0.19, "final-state_part_in_r²SCAN_eV": -0.78}], "in_r²SCAN": {"bader_charge_without_and_with_the_hole_e": [0.17, -1.09], "range_of_the_like_atoms'_initial-state_shifts_from_this_one_eV": [0.0, 0.12]}}, {"line": "N 1s", "atom": "N6", "which_is": "N bonded to H and 2 C", "atoms_like_it_with_itself": 1, "bond_lengths_ang": {"H": [1.01], "C": [1.37, 1.46]}, "binding_energy_eV": {"r²SCAN": 404.71, "HSE06": 404.72, "RPBE": 404.63, "PBEsol": 404.79}, "shifts": [{"from": "free NH3's N bonded to 3 H", "eV": {"r²SCAN": -0.81, "HSE06": -0.8, "RPBE": -0.89, "PBEsol": -0.73}, "initial-state_part_in_r²SCAN_eV": 0.84, "final-state_part_in_r²SCAN_eV": -1.65}], "in_r²SCAN": {"bader_charge_without_and_with_the_hole_e": [-1.28, -1.22]}}, {"line": "C 1s", "atom": "C7", "which_is": "C bonded to H, N and 2 C", "atoms_like_it_with_itself": 1, "bond_lengths_ang": {"H": [1.09], "N": [1.46], "C": [1.52, 1.53]}, "binding_energy_eV": {"r²SCAN": 291.3, "HSE06": 291.34, "RPBE": 291.23, "PBEsol": 291.37}, "shifts": [{"from": "free CH4's C bonded to 4 H", "eV": {"r²SCAN": 0.46, "HSE06": 0.5, "RPBE": 0.39, "PBEsol": 0.53}, "initial-state_part_in_r²SCAN_eV": 1.45, "final-state_part_in_r²SCAN_eV": -0.99}], "in_r²SCAN": {"bader_charge_without_and_with_the_hole_e": [0.44, -0.71]}}, {"line": "C 1s", "atom": "C8", "which_is": "C bonded to 3 H and C", "atoms_like_it_with_itself": 2, "bond_lengths_ang": {"H": [1.09, 1.09, 1.09], "C": [1.53]}, "binding_energy_eV": {"r²SCAN": 290.09, "HSE06": 290.1, "RPBE": 290.06, "PBEsol": 290.12}, "shifts": [{"from": "free CH4's C bonded to 4 H", "eV": {"r²SCAN": -0.75, "HSE06": -0.74, "RPBE": -0.78, "PBEsol": -0.72}, "initial-state_part_in_r²SCAN_eV": 0.03, "final-state_part_in_r²SCAN_eV": -0.78}], "in_r²SCAN": {"bader_charge_without_and_with_the_hole_e": [0.0, -1.08], "range_of_the_like_atoms'_initial-state_shifts_from_this_one_eV": [0.0, 0.31]}}], "agreement_of_the_functionals": {"shifts_whose_sign_they_agree_on": 6, "shifts_whose_sign_they_disagree_on": 0, "other_shifts_within_0.1_eV_of_zero_in_one_or_more": 2, "their_mean_span": "0.17 eV, or 19% of the shifts' mean size"}, "structure": {"about": "In Å. The atoms with lines are numbered.", "atoms": ["C1 0.00 0.00 0.00", "C2 -0.63 0.50 1.28", "N3 -0.14 1.36 2.08", "C4 1.18 1.91 1.84", "C5 1.16 3.40 2.18", "N6 -1.83 -0.09 1.58", "C7 -2.67 0.36 2.68", "C8 -3.36 1.68 2.37", "C 2.21 1.18 2.70", "C -3.67 -0.74 3.02", "H 0.11 0.82 -0.71", "H 0.99 -0.41 0.19", "H -0.60 -0.78 -0.46", "H 1.48 1.82 0.78", "H 2.24 0.11 2.44", "H 3.21 1.60 2.56", "H 1.93 1.26 3.75", "H 2.14 3.85 2.03", "H 0.43 3.93 1.56", "H 0.87 3.53 3.23", "H -2.30 -0.57 0.83", "H -1.99 0.51 3.52", "H -4.30 -0.44 3.86", "H -4.33 -0.93 2.17", "H -3.16 -1.67 3.28", "H -3.93 2.03 3.23", "H -2.62 2.44 2.11", "H -4.05 1.56 1.53"]}, "run_times": ["the ground state of a molecule in VASP, in PBEsol and then RPBE and then r²SCAN and then HSE06 (28 atoms): 491 s on 16 vCPUs (AMD EPYC).", "a core hole of a molecule in VASP, in PBEsol and then RPBE and then r²SCAN and then HSE06, 8 runs (28 atoms): 256 to 399 s each on 16 vCPUs (AMD EPYC)."]}